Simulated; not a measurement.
{"formula": "CdSbP", "space_group": "C2", "property": "point defect", "of": {"defect": "Cd vacancy", "site": ["Cd", "2b", 0, 0.3053, 0.5]}, "method": {"name": "r²SCAN+rVV10 supercell at one k-point, searched from several starting structures in PBEsol, corrected for its size, and set against HSE06's band edges", "program": "VASP 6.6.1, with our DFT code for the band edges and the permittivity, and pydefect 0.10.1 for the correction"}, "notes": ["Charges from +2 to −2 were calculated, in a supercell of 48 atoms whose images lie 11.5 Å apart. There, at one mean-value k-point, away from Γ, VASP relaxed 16 defect structures with PBEsol, and then, with r²SCAN+rVV10, the best at each charge that the defect held. A relaxation stops, often at its first step in the second functional, once it is predicted to gain under 4 meV more in the first or 8 meV in the second, and that gain is counted. One that runs out of steps may have up to 50 meV left. The size correction (after Kumagai and Oba) uses a static permittivity of 19 to 24 by axis. Of two sites it is on the one that is lowest at a charge of 0, by 0.14 eV in PBEsol. Its other charges were started only there, and on another site its levels may differ.", "Two or more of the vacancy's holes can bond the anions around it in many ways, and the search began from few of those. In our tests on cations' vacancies a wider one lowered some states by over 1 eV, and changed the stable charges of 25 of 38, mostly by adding a positive one low in the gap. So at the charges that hold that many holes the energy may be too high, and a stable charge or a level may be missing or wrong.", "Only the nearest neighbours are listed, so longer bonds may be left out."], "caution": "Some of these results are doubtful; see the notes after them.", "structure": {"cell": {"a": 4.75, "b": 11.494, "c": 6.212, "beta": 111.72}, "sites": [["Cd", "2a", 0, 0, 0], ["Cd", "2b", 0, 0.3053, 0.5], ["Sb", "4c", 0.0273, 0.6653, 0.7815], ["P", "4c", 0.1934, 0.358, 0.1681]], "relaxed_in": "r²SCAN+rVV10", "starting_structure": "a calculated one from the Alexandria database"}, "values": {"host_band_gap_eV": 0.71, "stable_charges": [0, -2], "further_charges_may_be_stable": true, "transition_levels": [{"charges": "0/-2", "above_valence_band_eV": 0.2, "below_conduction_band_eV": 0.51}], "formation_energy_with_fermi_level_at_valence_band_top_eV": {"0": 1.76, "-2": 2.16}, "formation_energy_with_fermi_level_in_mid_gap_eV": 1.45, "growth_for_these_energies": {"favours_the_defect": "most", "chemical_potentials_from_elements_at_0_K_eV": {"Cd": -0.16}, "in_equilibrium_with": ["the phases into which the crystal would decompose, in its place", "elemental Sb", "solid CdSb from the Materials Project"]}}, "ground_state": {"method": "r²SCAN+rVV10", "program": "our DFT code", "energy_above_hull_meV_per_atom": 64, "magnetic_order": "none"}, "repeats": [{"of": "the study of a defect", "report": ["With r²SCAN+rVV10, our DFT code recomputed the charge states that are stable or nearly so, on VASP's structures, with its own PAW files and elemental energies. The conditions of growth, the permittivity and HSE06's shift of the band edges weren't recomputed. Our DFT code's orbitals weren't examined, so VASP's runs decide which states count, and which of them move with a band edge. VASP's values are in brackets. Counting from the valence-band top, it has (0/−2) at 0.22 eV (0.20 eV). The defect's formation energy in mid-gap is 1.49 eV (1.45 eV).", "VASP finds no donor level, and the states that our DFT code repeated give none."], "run_times": {"this_calculation": ["Our DFT code, r²SCAN+rVV10 single point, 3 runs (1 k-point): from 33 s (47 atoms, charged cell) to 41 s (48 atoms) on 4 vCPUs (Intel Xeon), summing to 1.8 min.", "pydefect, finite-size charge corrections: 2 s on 4 vCPUs (AMD EPYC).", "Our DFT code, r²SCAN+rVV10 single point with band energies, 2 runs (6 atoms, 180 k-points): 20 s (bands at 4 k-points) and 20 s (bands at 26 k-points) on 4 vCPUs (Intel Xeon).", "Together these used 10 vCPU-minutes."]}}], "notes_on_the_results": {"notes": ["Aligned by the mean electrostatic potential, HSE06's valence-band top lies 0.14 eV below r²SCAN+rVV10's, and its conduction-band bottom 0.13 eV above r²SCAN+rVV10's, whose gap is 0.45 eV with the supercell's settings. These values leave out spin–orbit coupling, which hardly changes the ground state's gap. Unless it is said below, a deep level stays put while those edges move, so its depth changes by that edge's shift.", "The level (0/−2) takes more than one electron at once (negative U), and there the charge −1 lies 0.18 eV higher by a hydrogen-like estimate.", "At a charge of 0, one Sb atom nearby moves 1.3 Å towards the site, and then has 2 P at 2.61 to 2.74 Å and 1 Sb at 2.96 Å. At a charge of −2, its 2 nearest P (at first 2.62 Å away) move about 0.05 Å inwards, and its 2 nearest Sb (at first 2.95 Å away) move about 0.1 Å inwards.", "These energies put the crystal 64 meV per atom above its competing phases of other formulas, so it is taken as level with them, which narrows the chemical potentials' range or fixes them.", "No growth is in equilibrium with so unstable a crystal. Its own atoms' chemical potentials are on average 0.06 eV higher than those that are used, and one element's may be many times that, which would shift the formation energies, but not the levels.", "The remaining notes are on the crystal's structure and ground state.", "In r²SCAN+rVV10, a gap as narrow as this crystal's is often half the real one, or less."], "on_the_method": {"known_error": "This sort of defect wasn't checked systematically, but donors' levels deeper than 0.1 eV were 0.4 eV from measured ones on average, and anion vacancies' 0.6 eV; formation energies were 0.5 eV off for Schottky and Frenkel pairs, nearly all in halides, and a like calculation of neutral oxygen vacancies was 0.8 eV off."}}, "run_times": {"this_property": ["Our DFT code, r²SCAN single point, 2 runs (6 atoms): 9 s (60 k-points) and 45 s (240 k-points) on 4 vCPUs.", "Our DFT code, r²SCAN single point with band energies, 4 runs (6 atoms, 160 k-points): from 8 s (bands at 20 k-points) to 34 s (bands at 244 k-points) on 4 vCPUs (Intel Xeon), summing to 75 s.", "Our DFT code, HSE06 single point with band energies (6 atoms, 108 k-points, bands at 7 k-points): 2.8 min on 16 vCPUs (Intel Xeon).", "Our DFT code, r²SCAN single point with band energies (6 atoms, 180 k-points, bands at 4 k-points): 12 s on 4 vCPUs (Intel Xeon).", "Our DFT code, r²SCAN DFPT Γ-point phonons, permittivity and Born charges with their ground state (6 atoms, 160 k-points, 1,089-point k-mesh for the density and further k-points of its own for the field's response): 6.4 min on 16 vCPUs (Intel Xeon).", "pydefect, finite-size charge corrections, 13 runs: 2 s each on 4 vCPUs, summing to 26 s.", "Its runs, timed or not, include those on the perfect crystal, and any on an element, but not those behind its hull of competing phases."]}}